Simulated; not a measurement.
{"formula": "Na2Cr2AsSe6", "space_group": "C2/m", "property": "orbital make-up of the electronic states", "method": {"name": "r²SCAN, with Löwdin's projections of the states", "program": "our DFT code", "known_error": "In our tests on 61 crystals, our DFT code and VASP agreed within 0.05 eV on a centre and 1 point on a share nine times in ten, but another choice of orbitals often changes a share by 10 to 60% of itself, and typically moves a centre by 0.1 eV, or by 0.3 for an early metal's d and 0.7 for a metal's p."}, "notes": ["Our DFT code projects the states on free atoms' orbitals, made orthogonal by Löwdin's method, and our own script averages over energy, so counts and shares are approximate.", "A shell's centre is the mean energy of the middle 80% of its filled states, over all its element's atoms, and its marks are the means around their 10% and 90% points. Its count includes its share of the bonds, so a formally empty shell has one too.", "Energies are from the valence-band top, and states are counted down to −17 eV. A shell may have gaps between its marks, so its centre is a mean and needn't be a level. Weight in a distant band can pull a mark far out, and the centre too.", "The shares of the highest filled and the lowest empty state are means over any states that are degenerate with them. Those within 0.3 eV can differ, since a flatter band nearby can outweigh that state.", "The rest of the states lies in shells that aren't named, such as most elements' outer s, or in no orbital, as between the atoms. Most metals' empty p shells aren't projected on, so their neighbours' counts and shares take in part of that weight.", "These states are calculated without spin–orbit coupling, which would split Se 4p.", "The remaining notes are on the crystal's structure and ground state.", "r²SCAN can choose the wrong magnetic order, or give one to a crystal that really has none."], "caution": "The crystal's structure or ground state is in some doubt; see the notes after the results.", "structure": {"cell": {"a": 6.439, "b": 11.205, "c": 7.258, "beta": 106.61}, "sites": [["Na", "4g", 0, 0.1628, 0], ["Cr", "4h", 0, 0.3325, 0.5], ["As", "2c", 0, 0, 0.5], ["Se", "4i", 0.2772, 0, 0.2989], ["Se", "8j", 0.2354, 0.1713, 0.7005]], "relaxed_in": "r²SCAN", "starting_structure": "a calculated one from the Alexandria database"}, "values": {"filled_shells": {"Cr 3d": {"electrons_per_atom": 4.7, "centre_eV": -2.08, "lower_mark_eV": -4.5, "upper_mark_eV": -0.9}, "As 4s": {"electrons_per_atom": 1.8, "centre_eV": -10.66, "lower_mark_eV": -14.6, "upper_mark_eV": -2.9}, "As 4p": {"electrons_per_atom": 2.7, "centre_eV": null, "lower_mark_eV": null, "upper_mark_eV": -2.1}, "Se 4p": {"electrons_per_atom": 4.6, "centre_eV": -2.57, "lower_mark_eV": -4.8, "upper_mark_eV": -0.8}}, "shares_within_0.3_eV_of_the_valence_band_top_percent": {"Se 4p": 75, "As 4s": 13, "Cr 3d": 9, "As 4p": 1, "the rest": 2}, "shares_within_0.3_eV_of_the_conduction_band_bottom_percent": {"Se 4p": 64, "Cr 3d": 16, "As 4s": 14, "the rest": 6}, "shares_of_the_highest_filled_state_percent": {"Se 4p": 76, "As 4s": 14, "Cr 3d": 8, "the rest": 2}, "shares_of_the_lowest_empty_state_percent": {"Se 4p": 63, "Cr 3d": 17, "As 4s": 13, "the rest": 7}, "other_spins_edge_below_the_valence_band_top_eV": 0.23, "other_spins_edge_above_the_conduction_band_bottom_eV": 1.81, "top_and_bottom_have_opposite_spins": true}, "ground_state": {"method": "r²SCAN", "program": "our DFT code", "energy_above_hull_meV_per_atom": 14, "magnetic_order": "ferromagnetic", "kind_of_order_is_decided_in_this_method": false}, "notes_on_the_results": {"notes": ["Part of As 4p lies far down, among the s bands, which pull its lower mark down to −12.7 eV, and can pull its centre too, which comes out at −5.11 eV, so neither is given as a value.", "The remaining notes are on the crystal's structure and ground state.", "The magnetic order is undecided, since the lowest states are too close to rank with confidence.", "The gap depends on the order: in r²SCAN and on the same k-points, another state, with opposed spins and no net moment, has a gap that is 0.05 eV wider.", "Without a U, the gap in r²SCAN of a compound with moments on an open d shell can be several times too narrow."]}, "run_times": {"this_property": ["Our DFT code, r²SCAN single point with density of states (11 atoms, 180 k-points, 800-point k-mesh for the density of states, spin-polarised): 2.2 min on 16 vCPUs (Intel Xeon)."]}}